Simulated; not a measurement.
{"formula": "Ca2Fe2Co3C4", "space_group": "Fmmm", "property": "relaxed structure and formation energy", "method": {"name": "r²SCAN", "program": "dft", "known_error": "On magnetic metals in our tests, it missed measured formation enthalpies by 0.08 eV per atom and volumes by 2% on average. Its competing phases and elements may have used any of our builds. Put on one zero, their energies agreed within 0.13 meV per atom in nine of ten, but about one magnetic run in fifty ended in another state."}, "notes": ["A learned potential took the relaxation's first steps, and DFT finished it. No distortion of lower symmetry was looked for, except any that an order of spins or orbitals brings, so the crystal may be unstable against one.", "The hull is built from a list of measured and predicted phases of these elements, in the same method. Most of those were relaxed by a learned potential and then loosely by DFT, which in a few left the potential's cell as it was.", "In our tests the cohesive energies of 22 transition metals missed by 0.4 eV per atom on average, and a compound carries its elements' errors in proportion.", "The states at the Fermi level are averaged over about 0.1 eV.", "A label such as Co1 counts that element's sites, in the structure's order.", "Our list of phases has no other structure of this formula, so none was compared.", "r²SCAN puts the magnetic metals Cr, Fe and Co too low in energy beside many of their compounds, so one that has been made can seem unstable, most of all where that element is among its competing phases. In our tests, the formation energies of CoSb, Co₂P, Zr₂Co, HfCo₂, FeGe, FeSi and Cr₃Si lay about 0.1 to 0.2 eV per atom above measured ones, but those of Pt's alloys with Cr or Fe (CrPt₃, FePt, FePt₃ and Fe₃Pt) lay about as far below.", "r²SCAN can give a metal moments that are too large, or that the real one lacks, and can choose the wrong order."], "structure": {"cell": {"a": 4.913, "b": 9.464, "c": 9.987}, "sites": [["Ca", "8i", 0, 0, 0.35], ["Fe", "8f", 0.25, 0.25, 0.25], ["Co", "4a", 0, 0, 0], ["Co", "8e", 0.25, 0.25, 0], ["C", "16m", 0, 0.1605, 0.1321]], "relaxed_in": "r²SCAN", "before_relaxation": {"source": "a calculated one, made by putting other elements into a structure from the Materials Project or the Crystallography Open Database and relaxing it with the learned potential PET-OMat", "space_group": "Fmmm", "cell": {"a": 4.955, "b": 9.487, "c": 10.032}, "sites": [["Ca", "8i", 0, 0, 0.3493], ["Fe", "8f", 0.25, 0.25, 0.25], ["Co", "4a", 0, 0, 0], ["Co", "8e", 0.25, 0.25, 0], ["C", "16m", 0, 0.1604, 0.1319]]}}, "values": {"formation_energy_eV_per_atom": 0.007, "energy_above_hull_meV_per_atom": 214, "cohesive_energy_eV_per_atom": 5.28, "band_gap_eV": 0.0, "states_at_fermi_level_per_eV_per_atom": 0.16, "unenhanced_sommerfeld_coefficient_mJ_per_K2_per_mol_of_atoms": 0.38, "density_g_per_cm3": 5.96, "volume_Å3_per_atom": 10.55, "magnetic_order": "ferrimagnetic", "kind_of_order_is_decided_in_this_method": true, "net_moment_μB_per_formula_unit": 0.77, "dimensions_of_bonding": 3, "is_polar": false, "nearest_neighbours_Å": {"Fe–C": 1.9, "Co–C": 1.99, "Ca–C": 2.65}, "neighbours": {"Ca": "6 C (2 at 2.65 and 4 at 2.89 Å), 4 Fe at 2.85 Å, 6 Co (2 at 2.88 and 4 at 3.06 Å) and 1 Ca at 3.00 Å [2 more C at 3.22 Å]", "Fe": "4 C at 1.90 Å, 2 Fe at 2.46 Å, 2 Co at 2.50 Å and 4 Ca at 2.85 Å [FeC₄ tetrahedron, angles 99 to 127°]", "Co1": "4 C at 2.01 Å, 4 Co at 2.67 Å and 4 Ca at 2.88 Å", "Co2": "4 C at 1.99 Å, 4 Co (2 at 2.46 and 2 at 2.67 Å), 2 Fe at 2.50 Å and 4 Ca at 3.06 Å", "C": "2 Fe at 1.90 Å, 3 Co (2 at 1.99 and 1 at 2.01 Å) and 3 Ca (1 at 2.65 and 2 at 2.89 Å)"}, "lowest_mixture_of_other_formulas": [{"formula": "Ca2C3", "space_group": "C2/m", "share_of_atoms": 0.455, "formation_energy_eV_per_atom": -0.28, "structure_is_from": "our own calculations"}, {"formula": "Fe3Co4", "space_group": "I4/mmm", "share_of_atoms": 0.424, "formation_energy_eV_per_atom": -0.189, "structure_is_from": "Alexandria"}, {"formula": "C", "share_of_atoms": 0.091}, {"formula": "Co", "share_of_atoms": 0.03}], "energy_above_that_mixture_meV_per_atom": 214}, "notes_on_the_results": {"notes": ["Through its 6 C, Ca shares faces with 2 Ca, edges with 2 Ca, 4 Fe and 3 Co, and corners with 4 Fe and 12 Co. Through its 4 C, Fe shares edges with 4 Ca, 2 Fe and 2 Co, and corners with 4 Ca and 8 Co. Through its 4 C, Co1 shares edges with 6 Ca and 4 Co, and corners with 8 Fe. Through its 4 C, Co2 shares edges with 2 Fe and 4 Co, and corners with 12 Ca and 4 Fe.", "The formation energy is relative to fcc Ca, ferromagnetic bcc Fe, ferromagnetic fcc Co (lower in r²SCAN than its usual form) and graphite.", "Its electrons could fill whole bands, but these overlap the next by at least 1.15 eV."]}, "run_times": {"relaxation_and_ground_state": ["The learned potential PET-OMat, first guess at the structure, which DFT may not use (11 atoms): 7 s on 4 vCPUs (Intel Xeon).", "r²SCAN single point (11 atoms, 96 k-points, spin-polarised): 43 s on 4 vCPUs (AMD EPYC).", "r²SCAN single point (11 atoms, 320 k-points, spin-polarised, light settings): 1.8 min on 16 vCPUs (AMD EPYC).", "r²SCAN relaxation, 4 runs (spin-polarised): from 11 s (11 atoms, 320 k-points, 5 steps) to 46 s (22 atoms, 360 k-points, 5 steps) on 16 vCPUs (AMD EPYC), summing to 97 s.", "r²SCAN single point, 4 runs (11 atoms, light settings): from 12 s (8×8×8 k-mesh) to 26 s (320 k-points, spin-polarised) on 4 vCPUs (AMD EPYC), summing to 86 s.", "r²SCAN single point, 24 runs (spin-polarised): from 9 s (11 atoms, 8×8×8 k-mesh, light settings) to 41 s (22 atoms, 360 k-points) on 16 vCPUs (AMD EPYC), summing to 8.6 min.", "r²SCAN single point with band energies (11 atoms, 720 k-points, bands at 345 k-points, spin-polarised): 27 s on 16 vCPUs (AMD EPYC).", "Together these used 3.5 vCPU-hours."]}}